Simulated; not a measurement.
{"formula": "MgMnTeO6", "space_group": "P-31c", "property": "Bader charges", "method": {"name": "r²SCAN+U (U = 1.7 eV on Mn), with Bader's analysis of the density", "program": "our DFT code", "known_error": "In our tests on over 100 crystals, our DFT code's and VASP's mean charges of an element differed by 0.01 e in the median, and by about 0.3 e at most, in perchlorates, where our DFT code's match a calculation with all the electrons."}, "notes": ["A Bader charge is not an oxidation state: in a salt it's usually smaller, and in an alloy it also counts how the atoms share the space.", "Our own script averages the atoms' charges, and gives any maximum of the density on a bond between two like atoms of a non-metal or metalloid to those atoms.", "The values leave out spin–orbit coupling.", "The remaining notes are on the crystal's structure and ground state.", "In our tests on oxides, the gap in r²SCAN with a U missed measured ones by 0.5 eV on average, and was about as often too wide as too narrow.", "r²SCAN+U can choose the wrong magnetic order, or give one to a crystal that really has none."], "structure": {"cell": {"a": 4.971, "c": 9.061}, "sites": [["Mg", "2b", 0, 0, 0], ["Mn", "2c", "1/3", "2/3", 0.25], ["Te", "2d", "2/3", "1/3", 0.25], ["O", "12i", 0.0038, 0.3579, 0.1351]], "relaxed_in": "r²SCAN+U (U = 1.7 eV on Mn)", "starting_structure": "a calculated one from the Alexandria database"}, "values": {"mean_charges_e": {"Mg": 1.79, "Mn": 2.02, "Te": 3.44, "O": -1.21}, "mean_basin_volumes_Å3": {"Mg": 5.1, "Mn": 6.6, "Te": 8.4, "O": 12.8}}, "ground_state": {"method": "r²SCAN+U", "program": "our DFT code", "energy_above_hull_meV_per_atom": 0, "magnetic_order": "antiferromagnetic"}, "run_times": {"this_property": ["Our DFT code, r²SCAN+U single point with Bader charges (36 atoms, 128 k-points, spin-polarised): 64 s on 16 vCPUs (AMD EPYC)."]}}